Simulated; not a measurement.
{"subject": "Diffusion of one Al adatom on Ru(0001) under 3% of biaxial compression", "series": ["Adatoms on Ru(0001) under 3% of biaxial compression, in which the adatom changes", "Al adatoms on Ru(0001), under strain, in which the biaxial strain changes"], "substrate": "The cell has Ru₆₄ and one adatom, in 10.46 × 10.46 Å at 60°, and is 21.9 Å high. It was cut from the hcp crystal (a = 2.697 Å in r²SCAN+rVV10, and r²SCAN+rVV10's c/a of 1.577), with close-packed rows along x, and its lowest 32 atoms are held. The clean slab was relaxed in each semilocal method, also from one random shake, which found nothing lower by over 0.02 eV. No other reconstruction was tried, whatever the real face does.", "method": {"r²SCAN+rVV10": "Plane-wave PAW in the DFT code, with a cutoff of 450 eV (the middle of a smooth one), 3 × 3 k-points centred on Γ, Gaussian smearing of 0.15 eV extrapolated to zero, and a dipole correction. Sites and saddles were run without spin, unless a test of each found a lower magnetic state. Each site and saddle is converged to 0.03 eV/Å on DFT's own forces, and each saddle's DFT curvature along its path is negative or nearly zero, unless a doubt says otherwise. Forces had an SCF tolerance of 1e-6 eV an atom, which is looser than the default. Each energy had the default, and the program's search for lower electronic states.", "PBEsol": "Converged in the same way at its own lattice constant (-0.2%), with a cutoff of 420 eV. Its points began at r²SCAN+rVV10's, and it had no search of its own for other sites or paths.", "RPBE": "Converged in the same way at its own lattice constant (+1.4%), with a cutoff of 420 eV. Its points began at r²SCAN+rVV10's, and it had no search of its own for other sites or paths.", "search": "The learned potential PET-MAD-S v1.6.0 and then PET-OMAD-S v1.0.0, corrected to this case's 13 r²SCAN+rVV10 points, proposed the structures. From 6 unlike places it found 2 sites and traced 2 paths between sites, and 4 exchanges with one surface atom, of which DFT followed the lowest if it came within about 0.6 eV of the hops. Every energy here is DFT's, but which sites a saddle joins, and the stability of each point in other directions, rest on that corrected potential. An exchange that DFT didn't follow can still end far below the adatom's lowest site.", "left_out": "The energies have no zero-point or thermal part, and no spin–orbit coupling. The cell is neutral, and the surface has no defects but those named."}, "known_errors": ["No measurement on a strained, capped, alloyed or partly covered metal was compared. Against 87 measured barriers on flat faces, mostly of metals, r²SCAN+rVV10's median error is 26% (0.08 eV), more often too high than too low, which misses our mark of 20%. Between cases that share an adatom or a substrate and differ by over 0.1 eV, it has the right order in 169 of 186 pairs, with a mean error of 47% of the mean difference. The measurements have errors too, and those of different laboratories sometimes differ severalfold. On the 67 that all three have, the median errors are 25% in r²SCAN+rVV10, 26% in PBEsol and 19% in RPBE.", "Against 26 measured adsorption energies of metal atoms, nearly all on metals, r²SCAN+rVV10's median error is 26% (0.53 eV; always guessing the measured median gives 15%), and it binds too strongly in 21. That misses our mark of 10%.", "A harder search from other starts, begun on another potential, was made for 24 random cases of this sort. It changed none of 31 barriers by over 0.03 eV, and 2 more had a value in only one of the searches. Rearranged structures are only met by chance, and it met one over 0.1 eV below the usual search's lowest in 1 of those cases. In one its lowest site was 1.6 eV (20%) higher.", "In 15 random cases on flat metals, two more layers with a finer k-mesh and more vacuum changed barriers by a mean of 0.01 eV (2% of their mean size) and at most 0.03 eV, and adsorption energies by a mean of 0.04 eV (1% or less of their mean size) and at most 0.14 eV. In 1 case the larger cell gave no barrier. In one more the two cells' lowest sites were unlike structures, 2.8 eV apart.", "In 11 random cases on flat metals, a wider cell changed barriers by a mean of 0.01 eV (3% of their mean size) and at most 0.07 eV, and adsorption energies by a mean of 0.04 eV (1% of their mean size) and at most 0.11 eV. In one more the two cells' lowest sites were unlike structures, 1.1 eV apart."], "meanings": "An adsorption energy is from the clean slab and the free atom, and is negative where the atom binds. A barrier for hopping is the highest saddle on the lowest route that was found from the adatom's lowest site to a copy of it, less that site's energy. A structure counts as rearranged, and not as a site, if an atom of the slab has left its place, or if the adatom lies over 2 Å below where it would touch the slab from above (by covalent radii).", "energies_eV": {"barrier for hopping, in the easiest direction": {"r²SCAN+rVV10": 0.144, "PBEsol": 0.131, "RPBE": 0.121}, "adsorption energy": {"r²SCAN+rVV10": -4.219, "PBEsol": -4.229, "RPBE": -3.497}}, "agreement_between_methods": ["The barrier for hopping spans 0.023 eV among these 3 methods, or 17% of their mean size.", "The adsorption energy spans 0.732 eV among these 3 methods, or 18% of their mean size.", "They agree on the sign of each energy that more than one of them gives."], "rates_per_second": {"about": "At 25, 100, 250 and 400 °C, for crossing one copy of that saddle from the site that its barrier counts from, by transition-state theory with no tunnelling or recrossing. Every method takes r²SCAN+rVV10's prefactors, which treat the adatom alone, on a held slab, as a quantum harmonic oscillator. The prefactors haven't been checked against measurements, and an error of 0.1 eV in a barrier changes a rate 49-fold at 25 °C and 5.6-fold at 400 °C.", "hopping, in the easiest direction": {"prefactor": "3.5e12, 3.5e12, 3.5e12, 3.5e12 (from vibrations of 4.6, 4.6 and 9.3 THz at the site, and 6.1 and 9.2 THz across the saddle)", "note": "The barrier is under 3 kT from 250 °C in PBEsol and RPBE, and from 400 °C in r²SCAN+rVV10. The motion is then no longer by separate hops, and the rate is only a scale.", "r²SCAN+rVV10": "1.3e10, 4.0e10, 1.4e11, 2.9e11", "PBEsol": "2.1e10, 6.0e10, 1.9e11, 3.6e11", "RPBE": "3.2e10, 8.1e10, 2.4e11, 4.3e11", "fastest_over_slowest": "2.4, 2, 1.7, 1.5"}}, "routes_in_r²SCAN+rVV10": {"barrier for hopping, in the easiest direction": "Routes of this height span the whole plane. On the corrected potential one of them has 2 moves, of 1.5 and 1.5 Å, and advances by (-2.6, 0.0) Å."}, "sites_and_saddles_in_r²SCAN+rVV10": {"lowest site": {"place": "an hcp hollow (above an atom of the second layer)", "nearest_neighbours_A": "3 Ru at 2.46", "height_over_the_clean_slab's_outermost_atom_A": 1.91, "most_displaced_atom_of_the_slab": "Ru, by 0.08 Å", "adatom's_Bader_charge_e": 1.18, "adatom's_Hirshfeld_moment_muB": 0.0, "change_in_the_work_function_eV": -0.5, "atoms_around_the_adatom_A": "Al 0.00 0.00 0.00; Ru -1.37 -0.79 -1.88; Ru 1.37 -0.79 -1.88; Ru 0.00 1.59 -1.88; Ru -2.62 1.51 -1.91; Ru 0.00 -3.03 -1.91; Ru 2.62 1.51 -1.91; Ru 0.00 0.00 -4.01"}, "saddle of the hop": {"energy_over_the_lowest_site_eV": 0.144, "place": "a bridge", "nearest_neighbours_A": "2 Ru at 2.40", "height_over_the_clean_slab's_outermost_atom_A": 1.97, "most_displaced_atom_of_the_slab": "Ru, by 0.08 Å", "adatom's_Bader_charge_e": 1.1, "adatom's_Hirshfeld_moment_muB": 0.0, "change_in_the_work_function_eV": -0.51, "adatom's_rough_share_of_the_motion_along_the_path": 0.97, "atoms_around_the_adatom_A": "Al 0.00 0.00 0.00; Ru 0.59 -1.26 -1.95; Ru -0.80 1.14 -1.95; Ru 1.85 1.07 -1.93; Ru -2.07 -1.20 -1.94; Ru 0.55 3.34 -1.97; Ru 3.17 -1.20 -1.97; Ru -3.39 1.07 -1.98; Ru -0.77 -3.47 -1.98; Ru -0.77 -0.44 -4.08"}, "other site 1": {"energy_over_the_lowest_site_eV": 0.083, "place": "an fcc hollow (above no atom of the second layer)", "nearest_neighbours_A": "2 Ru at 2.47, 1 Ru at 2.48", "height_over_the_clean_slab's_outermost_atom_A": 1.95, "most_displaced_atom_of_the_slab": "Ru, by 0.06 Å", "adatom's_Bader_charge_e": 1.14, "adatom's_Hirshfeld_moment_muB": 0.0, "change_in_the_work_function_eV": -0.51, "atoms_around_the_adatom_A": "Al 0.00 0.00 0.00; Ru 1.35 0.78 -1.92; Ru -1.36 0.78 -1.92; Ru 0.00 -1.57 -1.92; Ru 0.00 3.02 -1.95; Ru -2.62 -1.51 -1.95; Ru 2.62 -1.51 -1.95"}}, "clean_surface": {"work_function_eV": {"r²SCAN+rVV10": 5.3, "PBEsol": 5.3, "RPBE": 4.97}, "top_layer's_d_band_centre_from_the_Fermi_level_eV": {"r²SCAN+rVV10": {"Ru": -1.7}}}, "free_atom": {"moment_muB": {"r²SCAN+rVV10": 1.0, "PBEsol": 1.0, "RPBE": 1.0}}, "run_times": ["r²SCAN+rVV10 relaxation of a bulk metal in the DFT code (2 atoms): 12 s on 8 vCPUs (AMD EPYC).", "r²SCAN+rVV10 relaxation of a clean slab (64 atoms): 314 s on 16 vCPUs (AMD EPYC).", "search for sites and paths on the learned potential PET-MAD-S v1.6.0 (65 atoms): 197 s on 8 vCPUs (AMD EPYC).", "r²SCAN+rVV10 single points that steer the search in the DFT code, 2 runs (65 atoms): 10 to 17 s each on one H100.", "search for sites and paths on the learned potential PET-OMAD-S v1.0.0, corrected to the DFT points so far, 2 runs (65 atoms): 120 to 155 s each on 8 vCPUs (AMD EPYC).", "r²SCAN+rVV10 points that settle a minimum, and its search for lower states, in the DFT code, 2 runs (65 atoms): 40 to 48 s each on one H100.", "r²SCAN+rVV10 points that settle a saddle, and its search for lower states, in the DFT code (65 atoms): 58 s on one H100.", "r²SCAN+rVV10 single point of a clean slab, with the search for lower states, in the DFT code (64 atoms): 406 s on 16 vCPUs (AMD EPYC).", "r²SCAN+rVV10 states of a free atom in the DFT code (1 atoms): 222 s on 8 vCPUs (AMD EPYC).", "r²SCAN+rVV10 single points for the adatom's vibrations in the DFT code, 2 runs (65 atoms): 22 to 27 s each on one H100.", "PBEsol relaxation of a bulk metal in the DFT code (2 atoms): 8 s on 8 vCPUs (AMD EPYC).", "PBEsol relaxation of a clean slab, 2 runs (64 atoms): 22 to 298 s each on 16 vCPUs (AMD EPYC).", "PBEsol single point of a clean slab, with the search for lower states, in the DFT code (64 atoms): 291 s on 16 vCPUs (AMD EPYC).", "PBEsol states of a free atom in the DFT code (1 atoms): 65 s on 8 vCPUs (AMD EPYC).", "PBEsol points that settle a minimum, and its search for lower states, in the DFT code, 2 runs (65 atoms): 24 to 34 s each on one H100.", "PBEsol points that settle a saddle, and its search for lower states, in the DFT code (65 atoms): 37 s on one H100.", "RPBE relaxation of a bulk metal in the DFT code (2 atoms): 8 s on 8 vCPUs (AMD EPYC).", "RPBE relaxation of a clean slab, 2 runs (64 atoms): 23 to 290 s each on 16 vCPUs (AMD EPYC).", "RPBE single point of a clean slab, with the search for lower states, in the DFT code (64 atoms): 247 s on 16 vCPUs (AMD EPYC).", "RPBE states of a free atom in the DFT code (1 atoms): 41 s on 8 vCPUs (AMD EPYC).", "RPBE points that settle a minimum, and its search for lower states, in the DFT code, 2 runs (65 atoms): 22 to 29 s each on one H100.", "RPBE points that settle a saddle, and its search for lower states, in the DFT code (65 atoms): 28 s on one H100."]}